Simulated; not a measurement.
{"formula": "La6AsO12", "space_group": "R-3", "property": "magnetic ground state among collinear orders", "method": {"name": "r²SCAN", "program": "dft", "known_error": "On oxides and halides that come out as metals without a U in our tests, it told rightly whether a magnet has a net moment or is an antiferromagnet in 25 of 44, and gave moments to 32 of 38 that have no magnetic order. Its competing phases and elements may have used any of our builds. Put on one zero, their energies agreed within 0.13 meV per atom in nine of ten, but about one magnetic run in fifty ended in another state."}, "notes": ["The moments are spins alone, and a site's is that within a sphere whose radius is about 0.4 of its atom's shortest bond.", "A label such as O2 counts that element's sites, in the structure's order.", "r²SCAN can give a metal moments that are too large, or that the real one lacks, and can choose the wrong order."], "caution": "Some of these results are doubtful; see the notes after them.", "values": {"magnetic_order": "ferromagnetic", "kind_of_order_is_decided_in_this_method": true, "net_moment_μB_per_formula_unit": 1.0, "magnetisation_T": 0.039, "site_moments_μB": {"O2": 0.14}, "spin_polarisation_at_fermi_level_percent": -98, "whole_band_gap_of_the_insulating_spin_eV": 4.12, "list_of_orders": [{"order": "parallel spins", "energy_meV_per_magnetic_atom": 0}, {"order": "no moments", "energy_meV_per_magnetic_atom": 9.5}]}, "structure": {"cell": {"a": 10.286, "c": 9.823}, "sites": [["La", "18f", 0.049, 0.2548, 0.6519], ["As", "3a", 0, 0, 0], ["O", "18f", 0.038, 0.2293, 0.4062], ["O", "18f", 0.0405, 0.1692, 0.8962]], "relaxed_in": "r²SCAN", "starting_structure": "a calculated one from the Alexandria database"}, "ground_state": {"method": "r²SCAN", "program": "dft", "energy_above_hull_meV_per_atom": 119}, "notes_on_the_results": {"notes": ["By their coarse meshes of k-points, the list's energies can be several meV off.", "The polarisation is averaged over about 0.1 eV, and is negative since it favours the minority spin.", "This is the lowest state found from seven collinear starts. The list's distances and energies, per magnetic atom, are from rougher runs with fewer k-points, on the structure relaxed from parallel spins. With the two compared states relaxed and with the full k-points, the best other state lies 8.8 meV per magnetic atom higher. The atoms that count as magnetic here are half of the O.", "The ground state's Fermi level lies about 0.1 eV below a gap of about 3.9 eV, with 1 hole between them for every 19 atoms. It is a half-metal, with its gap in the majority spin. The crystal's carriers and moments are those of holes in its anions' p bands. A functional without exact exchange spreads such holes too far, and so can a hybrid on the same symmetric structure. A real crystal would probably trap them, on single anions or in bonds between two, and not be a magnetic metal."]}}